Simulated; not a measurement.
{"material": "rutile TiO₂ with 2 In for Ti and 2 Sb for Ti in 8 formula units, in the lowest arrangement found, stress-free", "wanted": "its energy against competing phases", "series": ["rutile TiO₂ with 2 M for Ti and 2 Sb for Ti in 8 formula units, in the lowest arrangement found, stress-free: M changes", "rutile TiO₂ with 2 In for Ti in 8 formula units, made neutral, in the lowest arrangement found, stress-free: what makes it neutral changes", "rutile TiO₂ with 2 In for Ti and 2 M for Ti in 8 formula units, in the lowest arrangement found, stress-free: M changes", "rutile TiO₂ with n times 1 In for Ti and 1 Sb for Ti, in the lowest arrangement found, stress-free: the share changes"], "method": "Plane-wave PAW DFT in VASP 6.6.1 (a patched build, r10), at 0 K and without spin, in a neutral periodic cell, Ti₄In₂Sb₂O₁₆. It has a cutoff of 600 eV, mostly the GW potentials, a correction for Pulay stress, and 16 k-points, moved a quarter of a step off Γ. The learned potential PET-MAD relaxed all 30 distinct arrangements of the added and missing atoms. It then searched for distortions from 204 shaken starts, and PBEsol relaxed its lowest 3 minima and went on from the lowest. The arrangements had two searches, of which the second and longer favoured symmetric ones, and replaced the first only if PBEsol put it 3 meV per formula unit lower. As the cell repeats, its added In and Sb atoms form an endless network of sites under 4.7 Å apart. Each functional relaxed the atoms and the lattice itself, and went on downhill wherever a vibration at Γ was unstable, alone or with a strain, whose stiffness was taken from the learned potential. So only distortions with this cell's period were tried. Each other phase has its own search and relaxations, in a cell and on a k-mesh of its own. The α-PbO₂-type cell had no test of its vibrations in DFT. HSE06's energies are for the r²SCAN+rVV10 structures, as PBEsol's on a fine k-mesh plus the hybrid's change from it on a coarse one.", "definitions": "A formula unit is that of the undoped host, TiO₂, with its share of any added or missing atoms. Energies have no zero-point or thermal part, and no surfaces. A cell's framework is the bonds of the cations on Ti's sites, up to 1.3 times each one's mean length. The cell counts as its phase while it keeps most of the ideal framework's bonds, gains few others, and keeps roughly its shape, so it may be tilted, distorted, or rebuilt around a dopant. Coordinations are Hoppe's effective ones.", "known_errors": ["Against measurements, where the first method is judged by marks that were set beforehand.", "The enthalpy from undoped rutile to anatase, brookite and α-PbO₂-type TiO₂, in r²SCAN+rVV10, PBEsol, the LDA and HSE06: 3 changes are off by 169%, 287%, 240% and 305% of their mean size (mark 50%); the sign is right in 0, 0, 0 and 0 of 3 (mark 100%). That misses.", "Every method here puts undoped anatase, brookite and α-PbO₂-type TiO₂ below rutile, though all three are measured to lie above it.", "In four cases, finer k-meshes moved these energies by up to 1.5 meV per formula unit (6% of that difference), and HSE06's by up to 4 meV (1% of that one).", "A doped cell is one arrangement, and not an average over them. So the arrangement, and the cell's shape, can decide the sign of a change, and of a trend with the share.", "The learned potential slightly favours polar forms. Of the first 135 cells that were searched again from another seed, two ended lower, by 1 and 4 meV per formula unit. "], "the anatase phase's energy over the rutile one's, in meV per formula unit": {"r²SCAN+rVV10": 137.7, "PBEsol": 60.9, "LDA": 102.2, "HSE06": 39.9, "methods_agree_on_the_sign": "yes"}, "the α-PbO₂-type phase's energy over the rutile one's, in meV per formula unit": {"r²SCAN+rVV10": -63.4, "PBEsol": -57.0, "LDA": -64.8, "HSE06": -45.2, "methods_agree_on_the_sign": "yes"}, "changes": {"from": "rutile TiO₂, stress-free", "the anatase phase's energy over the rutile one's, in meV per formula unit": {"r²SCAN+rVV10": 142.0, "PBEsol": 123.7, "LDA": 136.8, "HSE06": 131.2, "methods_agree_on_the_sign": "yes"}, "the α-PbO₂-type phase's energy over the rutile one's, in meV per formula unit": {"r²SCAN+rVV10": -36.8, "PBEsol": -34.6, "LDA": -36.3, "HSE06": -39.0, "methods_agree_on_the_sign": "yes"}}, "each_phase_in_r²SCAN+rVV10": {"rutile": {"space_group": "C2/m", "a_b_c_A": [4.671, 4.671, 3.088], "volume_per_formula_unit_A3": 33.69, "mean_bond_A_and_coordination": {"Ti": [1.963, 5.8], "In": [2.123, 6.0], "Sb": [1.985, 6.0]}, "framework's_bonds": {"ideal": 48, "lost": 0, "new": 0}, "largest_shift_from_an_ideal_site_A": 0.12, "HSE06_gap_eV": 3.47}, "anatase": {"space_group": "P222_1", "a_b_c_A": [3.868, 3.868, 10.062], "volume_per_formula_unit_A3": 37.63, "mean_bond_A_and_coordination": {"In": [2.129, 6.0], "Ti": [1.951, 5.8], "Sb": [1.983, 6.0]}, "framework's_bonds": {"ideal": 48, "lost": 0, "new": 0}, "largest_shift_from_an_ideal_site_A": 0.18, "HSE06_gap_eV": 4.48}, "α-PbO₂-type": {"space_group": "C2/c", "a_b_c_A": [4.637, 5.615, 5.074], "volume_per_formula_unit_A3": 33.02, "mean_bond_A_and_coordination": {"In": [2.159, 5.8], "Ti": [1.948, 5.7], "Sb": [1.987, 6.0]}, "framework's_bonds": {"ideal": 48, "lost": 0, "new": 0}, "largest_shift_from_an_ideal_site_A": 0.28, "HSE06_gap_eV": 4.36}}, "run_times": ["a search with the learned potential PET-MAD, 3 runs (24 atoms): 70 to 125 s each on 16 vCPUs (AMD EPYC, Intel Xeon).", "a search with the learned potential PET-MAD, 3 runs (24 atoms): 97 to 160 s each on 32 vCPUs (AMD EPYC, Intel Xeon).", "PBEsol relaxation in VASP, 12 runs (24 atoms): 71 to 1,231 s each on 16 vCPUs (AMD EPYC, Intel Xeon).", "PBEsol forces on displaced atoms in VASP, 10 runs (24 atoms): 783 to 1,920 s each on 16 vCPUs (AMD EPYC, Intel Xeon).", "r²SCAN+rVV10 relaxation in VASP, 6 runs (24 atoms): 506 to 1,518 s each on 16 vCPUs (AMD EPYC, Intel Xeon).", "PBEsol permittivity and Born charges by perturbation theory in VASP, 3 runs (24 atoms): 1,411 to 2,472 s each on 16 vCPUs (AMD EPYC).", "r²SCAN+rVV10 forces on displaced atoms in VASP, 8 runs (24 atoms): 552 to 1,377 s each on 16 vCPUs (AMD EPYC, Intel Xeon).", "r²SCAN+rVV10 relaxation under constant forces in VASP, 3 runs (24 atoms): 1,088 to 1,880 s each on 16 vCPUs (AMD EPYC).", "r²SCAN+rVV10 levels on a fine mesh in VASP (24 atoms): 356 s on 16 vCPUs (AMD EPYC).", "PBEsol relaxation under constant forces in VASP, 3 runs (24 atoms): 416 to 1,256 s each on 16 vCPUs (AMD EPYC).", "PBEsol levels on a fine mesh in VASP, 4 runs (24 atoms): 252 to 386 s each on 16 vCPUs (AMD EPYC, Intel Xeon).", "LDA relaxation in VASP, 3 runs (24 atoms): 108 to 991 s each on 16 vCPUs (AMD EPYC).", "LDA forces on displaced atoms in VASP, 3 runs (24 atoms): 188 to 910 s each on 16 vCPUs (AMD EPYC, Intel Xeon).", "LDA permittivity and Born charges by perturbation theory in VASP (24 atoms): 1,865 s on 16 vCPUs (AMD EPYC).", "LDA relaxation under constant forces in VASP (24 atoms): 418 s on 16 vCPUs (AMD EPYC).", "LDA levels on a fine mesh in VASP (24 atoms): 224 s on 16 vCPUs (AMD EPYC).", "HSE06 single point in VASP, 3 runs (24 atoms): 737 to 953 s each on 32 vCPUs (AMD EPYC, Intel Xeon).", "dielectric-dependent hybrid single point in VASP (24 atoms): 457 s on 32 vCPUs (Intel Xeon)."]}